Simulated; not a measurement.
{"material": "amorphous SiO₂/largely crystalline HfO₂ with an oxide layer of 75% Mg and 25% Y", "family": "dipole layers between amorphous silica and largely crystalline hafnia", "design": {"dopant": "Mg", "codopant": "Y", "share": 25}, "added_cations_1e14_per_cm2": {"Mg": 5.44, "Y": 1.81}, "method": "Learned potentials made this structure. NEP89 quenched the two films, and PET-MAD relaxed them, and then, with every mass set to 25 u, melted the middle of the stack at 5000 K, held it at 3200 K for 4.5 ps, cooled it to 1400 K in 9 ps and then to 100 K, and relaxed it. r²SCAN at 500 eV (PAW, Γ point, dipole correction) then relaxed it for up to 12 steps, towards 0.12 eV/Å. Atoms tagged 0 stayed where the potentials put them, and those tagged 2 moved as one body. The undoped stacks' and crystalline oxides' values were calculated beforehand in the DFT code, with the same PAW files. A threshold shift is the vacuum step of a blank, which is the same stack with a layer of HfO₂, less this stack's.", "check_against_measurements": "This method missed its check: for six elements, differences between mean shifts were 0.32 V off, where 0.25 was allowed and predicting no change gives 0.44. That supports a large change's direction, and not its size. The other quantities are unchecked. Measured with Y alone, in other stacks: −0.14 V for 0.1 nm of its oxide, and −0.22 V for 0.7 nm (Zheng et al., IEEE Transactions on Electron Devices, 2022).", "limits": "There is no silicon channel, gate metal or fixed charge, and the layer was put at the interface by hand. The potentials have no explicit long-range electrostatics. PET-MAD's energies favour large dipoles more than r²SCAN's do, so it probably exaggerates differences between layers. The slab's free faces can set its gap. The melt's height is fixed by an assumed volume for each oxide, which the added thickness mostly repeats.", "note": "This is one small glass. Its step scatters from glass to glass by 0.6 to 1.2 V, depending on the layer, so only the mean of many is a prediction. A state's shares are as the DFT code divides it among the atoms, and another division would give other shares.", "zero_of_the_shifts": "The blank only adds HfO₂ to HfO₂, which should shift nothing, yet its vacuum step lies 0.26 ± 0.05 V from that of the stack with no layer, for an unknown cause. So the zero of these shifts is unsure by about that much, and those from the blank were mostly more negative than the measured ones.", "threshold_shift_of_all_cells_V": {"mean": -0.3, "standard_error": 0.068, "cells": 128, "mean_from_the_stack_with_no_layer": -0.035}, "r2SCAN": {"vacuum_step_hafnia_less_silica_eV": -1.128, "slab_gap_eV": 3.963, "highest_filled_state_shares": {"O": 0.95, "Si": 0.0, "Hf": 0.05, "Y": 0.0, "Mg": 0.0}, "lowest_empty_state_shares": {"O": 0.54, "Si": 0.08, "Hf": 0.24, "Y": 0.05, "Mg": 0.1}, "threshold_shift_V": 0.038, "largest_force_left_eV_per_angstrom": 0.394, "dopants": {"Mg": {"effective_coordination_number": 4.06, "oxygen_bond_angstrom": 2.034, "share_of_its_oxygens_on_Si": 0.53, "share_of_its_oxygens_on_Hf": 0.68}, "Y": {"effective_coordination_number": 3.77, "oxygen_bond_angstrom": 2.167, "share_of_its_oxygens_on_Si": 0.88, "share_of_its_oxygens_on_Hf": 0.12}}, "Si_O_Si_bridges": 38, "oxygens_on_one_Si": 20, "O_O_bonds": 0}, "structure_from_the_learned_potentials": {"cell_angstrom": [10.5, 10.5, 28.0], "elements": "O O O Si O O Si Si O O O O O O Si O O Si Si O O O Si O O Si Si Si Si O O O Si Si O O O O O O O O O Si O Si O O O O O O Si Si Si O Si O Si O Si O O Si O Si Si O O O O O O O Hf Hf O O O Hf O O O Hf O Hf Hf O O O O Hf O Hf O O Hf O Hf O Hf O O Hf O Hf O O O O O O Hf O O O O Hf Hf Hf O O O O O Hf O Hf O O O Hf Hf Hf O O Hf O Hf O O O O O O Y Mg O O Mg Mg Mg O O O O Mg Mg Y O O", "tags": "01010100010011000111100111110000001010000111001100110011100000001111001121211112211112222111111121111222212212222111221122211112121121122122112111111111111111111", "positions_angstrom": [[1.491, 1.993, 8.784], [3.172, 0.984, 9.892], [9.067, 2.102, 5.278], [6.484, 8.685, 14.475], [9.126, 8.83, 7.435], [0.899, 3.055, 13.708], [10.117, 4.784, 8.159], [3.852, 3.66, 6.447], [1.049, 8.034, 7.502], [7.216, 10.078, 9.714], [8.272, 7.332, 5.435], [5.706, 0.946, 8.005], [7.175, 2.164, 9.715], [0.647, 9.959, 9.129], [5.2, 6.271, 7.061], [8.322, 10.027, 5.24], [3.523, 3.583, 8.007], [1.434, 0.73, 9.803], [0.648, 1.56, 14.366], [6.38, 1.354, 12.253], [7.937, 7.914, 14.32], [2.605, 4.09, 5.534], [10.39, 8.672, 8.438], [3.961, 0.227, 12.637], [7.792, 7.037, 11.142], [6.935, 2.57, 11.267], [9.325, 8.213, 15.163], [10.343, 9.828, 12.821], [1.323, 4.971, 5.909], [8.034, 4.657, 5.632], [4.728, 7.453, 6.056], [4.507, 6.543, 8.509], [7.152, 0.854, 8.756], [3.943, 8.838, 6.351], [4.301, 5.768, 11.688], [4.949, 4.838, 6.357], [10.166, 4.595, 9.739], [9.481, 3.463, 7.456], [6.614, 1.457, 5.559], [8.233, 0.871, 7.537], [0.058, 4.29, 5.169], [5.285, 8.357, 10.146], [1.976, 0.617, 14.285], [3.954, 7.925, 9.244], [1.112, 4.947, 7.537], [1.286, 8.006, 5.89], [0.606, 1.318, 11.045], [2.729, 7.764, 10.238], [4.82, 10.1, 5.925], [6.773, 6.34, 7.322], [10.369, 8.963, 14.169], [9.623, 7.837, 9.613], [9.26, 3.594, 5.838], [5.319, 1.043, 6.414], [2.961, 2.578, 9.214], [8.322, 3.086, 11.847], [2.667, 10.03, 13.275], [9.29, 6.03, 7.52], [9.034, 8.709, 5.811], [0.013, 8.662, 5.161], [8.076, 6.075, 6.438], [2.578, 8.879, 5.501], [1.52, 6.485, 5.412], [8.101, 0.973, 5.914], [9.953, 0.839, 13.401], [4.199, 4.117, 11.682], [9.366, 7.596, 11.226], [3.14, 3.565, 10.538], [3.565, 8.89, 7.93], [4.25, 2.17, 6.018], [3.028, 8.57, 13.802], [10.147, 6.95, 15.651], [6.888, 5.293, 22.132], [7.153, 4.093, 18.996], [4.176, 5.53, 22.232], [3.954, 5.544, 18.279], [5.878, 2.254, 15.121], [2.888, 5.674, 16.517], [2.101, 8.224, 16.673], [4.292, 1.628, 22.272], [8.2, 0.179, 22.274], [0.661, 4.685, 15.929], [2.09, 6.499, 19.003], [8.853, 8.698, 18.313], [2.772, 3.736, 18.914], [6.957, 7.221, 21.446], [1.394, 3.486, 20.663], [5.254, 7.243, 22.665], [10.474, 3.411, 22.251], [5.892, 8.449, 12.915], [5.25, 4.771, 16.939], [9.52, 3.52, 16.006], [3.044, 2.729, 15.923], [3.187, 9.137, 18.086], [8.244, 1.338, 19.911], [7.461, 7.157, 18.04], [9.55, 9.001, 22.067], [2.674, 5.974, 13.95], [2.327, 4.269, 14.857], [8.095, 1.746, 16.879], [9.45, 1.483, 18.333], [8.016, 7.979, 22.838], [8.303, 6.104, 20.301], [9.166, 5.03, 21.826], [5.683, 1.877, 20.838], [3.311, 2.175, 17.781], [2.706, 2.037, 21.19], [4.886, 5.318, 20.417], [9.29, 9.156, 11.801], [2.322, 4.943, 21.669], [2.971, 10.42, 22.431], [8.475, 8.934, 20.357], [6.378, 3.799, 20.684], [8.204, 3.252, 14.555], [4.414, 7.481, 18.2], [4.604, 10.006, 17.075], [10.249, 6.69, 22.312], [4.165, 8.857, 21.901], [6.092, 6.555, 12.268], [6.29, 0.793, 16.823], [4.623, 3.578, 22.746], [5.484, 10.438, 22.392], [8.011, 3.218, 21.73], [5.217, 1.975, 17.972], [9.746, 3.543, 18.04], [8.493, 5.456, 18.397], [10.046, 6.988, 18.35], [9.377, 1.722, 21.608], [3.781, 3.499, 13.128], [0.198, 0.273, 22.219], [8.065, 4.932, 16.454], [6.477, 4.239, 15.424], [6.82, 0.038, 20.766], [1.045, 6.544, 17.041], [0.113, 1.753, 15.868], [2.869, 7.271, 22.127], [1.679, 0.141, 20.698], [6.251, 5.461, 13.823], [1.286, 6.748, 20.92], [5.79, 8.692, 20.498], [0.31, 1.808, 20.078], [0.062, 5.017, 20.285], [0.828, 8.717, 21.035], [7.054, 9.968, 18.246], [5.755, 3.733, 11.297], [10.359, 3.295, 11.44], [5.992, 8.259, 17.442], [8.869, 9.16, 16.368], [6.683, 10.27, 14.835], [3.519, 7.357, 15.282], [7.561, 1.494, 13.984], [7.201, 8.185, 9.497], [5.505, 7.922, 15.5], [3.19, 9.272, 20.145], [1.389, 9.629, 12.241], [10.218, 10.189, 18.556], [4.67, 1.797, 13.607], [5.509, 10.017, 11.463], [2.131, 7.187, 12.223], [2.381, 0.582, 18.597], [10.485, 6.742, 11.949]]}, "structure_after_r2SCAN": {"cell_angstrom": [10.5, 10.5, 28.0], "elements": "O O O Si O O Si Si O O O O O O Si O O Si Si O O O Si O O Si Si Si Si O O O Si Si O O O O O O O O O Si O Si O O O O O O Si Si Si O Si O Si O Si O O Si O Si Si O O O O O O O Hf Hf O O O Hf O O O Hf O Hf Hf O O O O Hf O Hf O O Hf O Hf O Hf O O Hf O Hf O O O O O O Hf O O O O Hf Hf Hf O O O O O Hf O Hf O O O Hf Hf Hf O O Hf O Hf O O O O O O Y Mg O O Mg Mg Mg O O O O Mg Mg Y O O", "tags": "01010100010011000111100111110000001010000111001100110011100000001111001121211112211112222111111121111222212212222111221122211112121121122122112111111111111111111", "positions_angstrom": [[1.491, 1.993, 8.784], [3.108, 1.046, 10.002], [9.067, 2.102, 5.278], [6.792, 8.681, 14.266], [9.126, 8.83, 7.435], [0.987, 2.857, 13.827], [10.117, 4.784, 8.159], [3.852, 3.66, 6.447], [1.049, 8.034, 7.502], [7.188, 10.072, 9.712], [8.272, 7.332, 5.435], [5.706, 0.946, 8.005], [7.29, 2.216, 9.577], [0.601, 9.982, 9.151], [5.2, 6.271, 7.061], [8.322, 10.027, 5.24], [3.523, 3.583, 8.007], [1.364, 0.777, 9.853], [0.904, 1.297, 14.371], [6.683, 1.342, 12.033], [8.248, 7.918, 14.179], [2.605, 4.09, 5.534], [10.39, 8.672, 8.438], [4.23, 0.264, 12.597], [7.802, 7.029, 10.964], [6.949, 2.654, 11.096], [9.698, 8.118, 14.928], [10.585, 9.713, 12.649], [1.323, 4.971, 5.909], [8.034, 4.657, 5.632], [4.728, 7.453, 6.056], [4.507, 6.543, 8.509], [7.152, 0.854, 8.756], [3.943, 8.838, 6.351], [4.311, 5.747, 11.563], [4.949, 4.838, 6.357], [10.202, 4.618, 9.727], [9.481, 3.463, 7.456], [6.614, 1.457, 5.559], [8.233, 0.871, 7.537], [0.058, 4.29, 5.169], [5.305, 8.285, 10.146], [2.246, 0.41, 14.193], [3.953, 7.916, 9.235], [1.112, 4.947, 7.537], [1.286, 8.006, 5.89], [0.453, 1.407, 11.03], [2.692, 7.737, 10.163], [4.82, 10.1, 5.925], [6.773, 6.34, 7.322], [10.804, 8.59, 13.796], [9.698, 7.747, 9.553], [9.26, 3.594, 5.838], [5.319, 1.043, 6.414], [2.915, 2.608, 9.235], [8.182, 3.52, 11.586], [2.935, 9.95, 13.049], [9.29, 6.03, 7.52], [9.034, 8.709, 5.811], [0.013, 8.662, 5.161], [8.076, 6.075, 6.438], [2.578, 8.879, 5.501], [1.52, 6.485, 5.412], [8.101, 0.973, 5.914], [10.185, 0.569, 13.481], [4.165, 4.106, 11.56], [9.39, 7.487, 11.135], [2.978, 3.653, 10.516], [3.565, 8.89, 7.93], [4.25, 2.17, 6.018], [3.298, 8.445, 13.443], [10.362, 6.808, 15.524], [7.168, 5.132, 21.702], [7.492, 4.001, 18.607], [4.456, 5.369, 21.802], [4.313, 5.409, 17.929], [6.201, 2.275, 14.881], [3.26, 5.571, 16.147], [2.423, 8.119, 16.324], [4.572, 1.466, 21.841], [8.48, 0.017, 21.844], [0.969, 4.567, 15.852], [2.484, 6.241, 18.633], [9.3, 8.525, 17.958], [3.171, 3.533, 18.445], [7.237, 7.059, 21.015], [1.674, 3.325, 20.232], [5.534, 7.082, 22.234], [10.753, 3.249, 21.821], [6.186, 8.509, 12.733], [5.655, 4.798, 16.538], [9.862, 3.325, 15.646], [3.46, 2.533, 15.517], [3.521, 9.113, 17.656], [8.563, 1.124, 19.452], [7.998, 6.978, 17.549], [9.83, 8.839, 21.637], [2.607, 5.867, 13.711], [2.571, 4.189, 14.691], [8.457, 1.648, 16.504], [9.915, 1.285, 17.91], [8.296, 7.817, 22.408], [8.583, 5.942, 19.87], [9.446, 4.868, 21.395], [5.963, 1.715, 20.408], [3.753, 1.904, 17.393], [2.986, 1.875, 20.759], [5.166, 5.156, 19.987], [9.46, 9.068, 11.687], [2.602, 4.781, 21.238], [3.25, 10.258, 22.001], [8.755, 8.772, 19.926], [6.658, 3.637, 20.253], [8.599, 3.126, 14.138], [4.717, 7.42, 17.783], [4.648, 10.381, 16.634], [10.529, 6.528, 21.881], [4.445, 8.696, 21.471], [6.079, 6.636, 12.011], [6.667, 0.746, 16.574], [4.903, 3.416, 22.316], [5.764, 10.276, 21.961], [8.291, 3.056, 21.3], [5.66, 2.003, 17.73], [10.067, 3.351, 17.727], [8.975, 5.212, 18.066], [10.53, 6.912, 18.2], [9.657, 1.561, 21.178], [3.845, 3.487, 13.028], [0.478, 0.111, 21.788], [8.472, 4.743, 16.104], [6.845, 4.227, 15.07], [7.1, -0.124, 20.335], [1.404, 6.427, 16.772], [0.496, 1.484, 15.918], [3.149, 7.109, 21.697], [1.959, -0.021, 20.268], [6.408, 5.513, 13.525], [1.565, 6.586, 20.49], [6.07, 8.53, 20.068], [0.598, 1.678, 19.671], [0.307, 4.836, 19.822], [1.107, 8.555, 20.604], [7.299, 9.741, 17.799], [5.595, 3.576, 11.018], [10.245, 3.448, 11.492], [6.437, 7.96, 17.157], [9.476, 9.224, 16.063], [6.995, 10.247, 14.641], [3.794, 7.274, 14.979], [7.69, 1.433, 13.745], [7.206, 8.184, 9.376], [5.766, 7.945, 15.267], [3.48, 9.108, 19.706], [1.618, 9.717, 12.0], [10.666, 9.994, 18.377], [4.51, 1.813, 13.918], [5.763, 10.108, 11.408], [2.054, 7.125, 12.098], [2.653, 0.48, 18.28], [10.414, 6.524, 11.86]]}, "run_times": ["melt and quench of 2 cells with the learned potential PET-MAD, 64 runs (161 atoms): 2,203 to 5,291 s each on 4 vCPUs (AMD EPYC, Intel Xeon).", "r²SCAN relaxation, 128 runs (161 atoms): 107 to 1,640 s each on 16 vCPUs (AMD EPYC, Intel Xeon).", "HSE06 single point, 4 runs (161 atoms): 355 to 599 s each on 16 vCPUs (AMD EPYC)."]}